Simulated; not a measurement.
{"formula": "BaMoO4", "space_group": "P2_1/m", "property": "point defect", "of": {"defect": "interstitial H"}, "method": {"name": "DD-RSH-CAM supercell at one k-point, with the atoms held where r²SCAN left them after a search in PBEsol, and corrected for its size", "program": "VASP 6.6.1, with our DFT code for the band gap and the permittivities, and pydefect 0.10.1 for the correction", "known_error": "Hydrogen's levels were 0.13 eV from measured ones on average in eight semiconductors, though in wide gaps it came out deep where a shallow state is also seen."}, "notes": ["Charges from +1 to −3 were calculated, in a supercell of 48 atoms whose images lie 9.5 Å apart. There, at one mean-value k-point, away from Γ, VASP relaxed 18 defect structures with PBEsol, and then, with r²SCAN, the best at each charge that the defect held. A relaxation stops, often at its first step in the second functional, once it is predicted to gain under 4 meV more in the first or 8 meV in the second, and that gain is counted. One that runs out of steps may have up to 50 meV left. The size correction (after Kumagai and Oba) uses a static permittivity of 7.8 to 12.2 by axis.", "The study in r²SCAN has these doubts. A charge more negative than −1 would be unusual for this defect, and isn't counted. Its last electrons may be trapped on the host's atoms beside it. Whether a charge more negative than −1 is stable isn't known, since that turns on an energy that this method can't give. The hybrid ran only on its structures, so a level beside a charge of −2 isn't settled here either.", "Only its likeliest places were calculated, so a lower one may have been missed. Only the nearest neighbours are listed, so longer bonds may be left out.", "The remaining notes are on the crystal's structure and ground state.", "In a wide-gap oxide of Ti, V, Nb, Ta, Mo or W, the gap in r²SCAN is typically 0 to 15% below the measured edge of absorption, by our tests."], "caution": "Some of these results are doubtful; see the notes after them.", "structure": {"cell": {"a": 4.746, "b": 5.871, "c": 7.492, "beta": 98.77}, "sites": [["Ba", "2e", 0.1579, 0.25, 0.3157], ["Mo", "2e", 0.4341, 0.25, 0.789], ["O", "2e", 0.3615, 0.25, 0.012], ["O", "2e", 0.8044, 0.25, 0.7893], ["O", "4f", 0.3055, 0.0088, 0.6559]], "relaxed_in": "r²SCAN", "starting_structure": "a calculated one from the Alexandria database"}, "values": {"host_band_gap_eV": 7.56, "stable_charges": [1, 0, -1], "further_charges_may_be_stable": true, "transition_levels": [{"charges": "+1/0", "above_valence_band_eV": 5.11, "below_conduction_band_eV": 2.45}, {"charges": "0/-1", "above_valence_band_eV": 5.93, "below_conduction_band_eV": 1.63}]}, "ground_state": {"method": "r²SCAN", "program": "our DFT code", "energy_above_hull_meV_per_atom": 55, "magnetic_order": "none"}, "notes_on_the_results": {"notes": ["VASP then ran DD-RSH-CAM on five of the defect's structures and on the perfect cell, with the atoms held. Those are the states that were stable in r²SCAN or might become so, and the hybrid hasn't tested any other charge. The valence-band top is the perfect cell's highest level, moved by r²SCAN's step from its k-point to the true top, and the gap of 7.6 eV is DD-RSH-CAM's by our DFT code. DD-RSH-CAM's share of exact exchange falls from 100% at short range to 30% at long range, which is the inverse of the crystal's electronic permittivity, and is half way between at 0.4 Å. Where a band edge is made of d levels whose shell isn't full, DD-RSH-CAM's gap can be far too wide: by 1 to 3 eV in the monoxides from MnO to NiO (Liu et al., 2020, J. Phys.: Condens. Matter 32, 015502). In our tests it is 0.7 eV too wide in TiO₂, whose shell is empty, and in LiCoO₂, whose cobalt has no moment, it is 6.5 eV where HSE06 gives 4.2.", "As the Fermi level rises through the gap, the defect's charge seems to go from +1 to 0, then −1, then −2, then −3. (+1/0) lies 5.11 eV above the valence-band top and 2.45 eV below the conduction-band bottom. (0/−1) lies 5.93 eV above the valence-band top and 1.63 eV below the conduction-band bottom. (−1/−2) isn't settled, and came out 6.63 eV above the valence-band top and 0.93 eV below the conduction-band bottom. (−2/−3) isn't settled, and came out 7.23 eV above the valence-band top and 0.33 eV below the conduction-band bottom.", "Counting from the valence-band top, the study from r²SCAN's energies, in HSE06's gap of 5.6 eV, has (+1/−1) at 3.99 eV; (−1/−2) at 5.14 eV. That puts (+1/−1) 1.61 eV and (−1/−2) 0.46 eV below HSE06's conduction-band bottom. Not all of that study's levels are settled.", "At a charge of +1, it has 1 O at 1.02 Å. At a charge of 0, with one unpaired electron and 83% of the atoms' spin on one Mo, it has 1 O at 0.99 Å. At a charge of −1, it has 1 Mo at 1.79 Å, and one O atom has moved 1.0 Å away from it. At a charge of −2, with one unpaired electron and 71% of the atoms' spin on one Mo, it has 1 Mo at 1.81 Å and 1 Ba at 2.69 Å, and one O atom has moved 1.4 Å away from it. At a charge of −3, it has 2 Mo at 1.82 to 2.62 Å and 1 Ba at 2.66 Å, and one O atom has moved 1.5 Å away from it.", "At a charge of −2, DD-RSH-CAM leaves a force of 3.0 eV/Å, net of any in the perfect cell, on an atom, so that state might gain up to some tenths of an eV by relaxing.", "The remaining notes are on the crystal's structure and ground state.", "The crystal lies 55 meV per atom above another structure of this formula, a measured one (COD 2300459) in space group I4_1/a."]}, "run_times": {"this_property": ["Our DFT code, r²SCAN DFPT permittivity and Born charges with their ground state (12 atoms, 40 k-points, further k-points of its own for the field's response): 9 s on 16 vCPUs (AMD EPYC).", "Our DFT code, RPA@r²SCAN dielectric matrix at one q-point with its ground state (12 atoms, 2 k-points, 861 empty bands, 150 eV screening cutoff): 16 s on 16 vCPUs (Intel Xeon).", "Our DFT code, DD-RSH-CAM single point (12 atoms, 30 k-points): 73 s on 16 vCPUs (Intel Xeon).", "Our DFT code, DD-RSH-CAM's screened stand-in single point with band energies (12 atoms, 30 k-points, bands at 9 k-points): 87 s on 16 vCPUs (Intel Xeon).", "Our DFT code, r²SCAN single point (12 atoms, 40 k-points): 5 s on 4 vCPUs (AMD EPYC).", "Our DFT code, HSE06 single point with band energies (12 atoms, 30 k-points, bands at 9 k-points): 47 s on 16 vCPUs (AMD EPYC).", "Our DFT code, r²SCAN single point with band energies (12 atoms, 90 k-points, bands at 4 k-points): 6 s on 4 vCPUs (AMD EPYC).", "Our DFT code, r²SCAN DFPT Γ-point phonons, permittivity and Born charges with their ground state (12 atoms, 40 k-points, further k-points of its own for the field's response): 26 s on 16 vCPUs (Intel Xeon).", "pydefect, finite-size charge corrections, 24 runs: 1 to 3 s each on 4 vCPUs, summing to 48 s.", "Its runs, timed or not, include those on the perfect crystal, and the semilocal search for the defect's structures."]}}